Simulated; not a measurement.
{"formula": "Ti6MnCu", "space_group": "I4/mmm", "property": "plasma frequency and Fermi velocity", "method": {"name": "r²SCAN", "program": "The DFT code and BoltzTraP2 26.3.1", "known_error": "In our tests on 28 metals, its plasma frequencies missed the measured ones by 13% in the median and were mostly too high, most of all in the magnets Fe and FeSn, at 1.7 and 2.6 times the measured."}, "notes": ["BoltzTraP2 interpolated the bands from 576 irreducible k-points. The sums over the Fermi surface are at 300 K, without spin–orbit coupling. The plasma frequency is Drude's, unscreened. All electrons are taken to have one mean free path λ, which isn't calculated. Correlations that make electrons heavier are left out.", "These are the figures of the magnetic order that is given, and can change much with that order."], "caution": "The crystal's structure or ground state is in some doubt; see the notes after the results.", "structure": {"cell": {"a": 4.223, "c": 13.848}, "sites": [["Ti", "4e", 0, 0, 0.2463], ["Ti", "8g", 0, 0.5, 0.1098], ["Mn", "2a", 0, 0, 0], ["Cu", "2b", 0, 0, 0.5]], "relaxed_in": "r²SCAN", "starting_structure": "a calculated one from the Alexandria database"}, "values": {"plasma_frequency_eV": 2.31, "rms_fermi_velocity_1e5_m_per_s": 1.93, "resistivity_times_mean_free_path_1e-16_ohm_m2": 20.1, "lowest_plasma_frequency_eV": 1.9, "highest_plasma_frequency_eV": 2.49, "resistivity_times_mean_free_path_along_best_axis_1e-16_ohm_m2": 17.5, "resistivity_times_mean_free_path_along_worst_axis_1e-16_ohm_m2": 28.7}, "ground_state": {"method": "r²SCAN", "program": "dft", "energy_above_hull_meV_per_atom": 62, "magnetic_order": "antiferromagnetic"}, "notes_on_the_results": {"notes": ["The plasma frequency is 2.49 eV in the ab plane and 1.90 along c, with a root mean square of 2.31. On their own k-mesh, these sums have 0.84 states per eV and atom at the Fermi level.", "The resistivity times λ is 17.5 × 10⁻¹⁶ Ω m² in the ab plane and 28.7 along c, with a harmonic mean of 20.1.", "The remaining notes are on the crystal's structure and ground state.", "DFT often gives a metal weak moments that the real one lacks, so this one's may not be real."]}, "run_times": {"this_property": ["r²SCAN single point with band energies, 8 runs (16 atoms, 392 k-points, spin-polarised): from 25 s (bands at 44 k-points) to 1.7 min (bands at 320 k-points) on 16 vCPUs (AMD EPYC), summing to 8.4 min.", "BoltzTraP2, band interpolation and Boltzmann transport, 4 runs (16 atoms, 32 bands): from 5 s (44 irreducible k-points) to 9 s (576 irreducible k-points) on 4 vCPUs (Intel Xeon), summing to 25 s.", "Together these used 2.3 vCPU-hours."]}}